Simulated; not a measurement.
{"formula": "CaLa2Ag3", "space_group": "P4/mmm", "property": "relaxed structure and formation energy", "method": {"name": "r²SCAN", "program": "dft", "known_error": "On alloys and other crystals with few anions or none in our tests, it missed measured formation enthalpies by 0.05 eV per atom and volumes by 1.5% on average. Its competing phases and elements may have used any of our builds. Put on one zero, their energies agreed within 0.13 meV per atom in nine of ten, but about one magnetic run in fifty ended in another state."}, "notes": ["A learned potential took the relaxation's first steps, and DFT finished it. No distortion of lower symmetry was looked for, except any that an order of spins or orbitals brings, so the crystal may be unstable against one.", "The hull is built from a list of measured and predicted phases of these elements, in the same method. Most of those were relaxed by a learned potential and then loosely by DFT, which in a few left the potential's cell as it was.", "In our tests the cohesive energies of 22 transition metals missed by 0.4 eV per atom on average, and a compound carries its elements' errors in proportion.", "The states at the Fermi level are averaged over about 0.1 eV.", "A label such as Ag1 counts that element's sites, in the structure's order.", "The formation energy is relative to fcc Ca, double hcp La and fcc Ag.", "Our list of phases has no other structure of this formula, so none was compared."], "structure": {"cell": {"a": 3.749, "c": 11.471}, "sites": [["Ca", "1a", 0, 0, 0], ["La", "2g", 0, 0, 0.3279], ["Ag", "1d", 0.5, 0.5, 0.5], ["Ag", "2h", 0.5, 0.5, 0.1619]], "relaxed_in": "r²SCAN", "before_relaxation": {"source": "a calculated one from the Alexandria database", "space_group": "P4/mmm", "cell": {"a": 3.756, "c": 11.579}, "sites": [["Ca", "1a", 0, 0, 0], ["La", "2g", 0, 0, 0.3293], ["Ag", "1d", 0.5, 0.5, 0.5], ["Ag", "2h", 0.5, 0.5, 0.1627]]}}, "values": {"formation_energy_eV_per_atom": -0.268, "energy_above_hull_meV_per_atom": 23, "cohesive_energy_eV_per_atom": 3.36, "band_gap_eV": 0.0, "states_at_fermi_level_per_eV_per_atom": 0.8, "unenhanced_sommerfeld_coefficient_mJ_per_K2_per_mol_of_atoms": 1.89, "density_g_per_cm3": 6.61, "volume_Å3_per_atom": 26.87, "magnetic_order": "none", "dimensions_of_bonding": 3, "is_polar": false, "nearest_neighbours_Å": {"Ca–Ag": 3.24, "La–Ag": 3.26}, "neighbours": {"Ca": "8 Ag at 3.24 Å, 4 Ca at 3.75 Å and 2 La at 3.76 Å", "La": "8 Ag (4 at 3.26 and 4 at 3.30 Å), 5 La (4 at 3.75 and 1 at 3.95 Å) and 1 Ca at 3.76 Å", "Ag1": "8 La at 3.30 Å and 4 Ag at 3.75 Å", "Ag2": "4 Ca at 3.24 Å, 4 La at 3.26 Å and 5 Ag (1 at 3.71 and 4 at 3.75 Å)"}, "lowest_mixture_of_other_formulas": [{"formula": "CaLaAg2", "space_group": "Fm-3m", "share_of_atoms": 0.667, "formation_energy_eV_per_atom": -0.302, "structure_is_from": "the Materials Project"}, {"formula": "LaAg", "space_group": "Pnma", "share_of_atoms": 0.333, "formation_energy_eV_per_atom": -0.268, "structure_is_by_analogy": true}], "energy_above_that_mixture_meV_per_atom": 23}, "notes_on_the_results": {"notes": ["No lower state came from starting with parallel or opposed spins."]}, "run_times": {"relaxation_and_ground_state": ["The learned potential PET-MAD, first guess at the structure, which DFT may not use (6 atoms): 12 s on 4 vCPUs (AMD EPYC).", "r²SCAN single point, 12 runs: from 7 s (6 atoms, 196 k-points, light settings) to 26 s (12 atoms, 100 k-points, spin-polarised, light settings) on 4 vCPUs, summing to 2.8 min.", "r²SCAN single point (12 atoms, 128 k-points, spin-polarised, light settings): 14 s on 16 vCPUs (AMD EPYC).", "r²SCAN relaxation (6 atoms, 256 k-points, 4 steps): 18 s on 4 vCPUs (AMD EPYC).", "r²SCAN single point with band energies (6 atoms, 288 k-points, bands at 149 k-points): 15 s on 4 vCPUs (Intel Xeon).", "Together these used 18 vCPU-minutes."]}}